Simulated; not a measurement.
{"series": "Core levels after a step on bare Pt(111): ZnEt₂ loses one Et after another, the first as it arrives from the gas", "what_changes": "the number of ligands already lost", "about": "These values are gathered from the members' own records, and the series may have further members that aren't given here. A pair of members is compared in the methods that have both. The methods disagree on it if two put it in opposite orders, each by more than any stated margin, and it's otherwise too close to tell if one is within that margin. Signs are counted likewise. A percentage is null where the mean size is within the margin. Agreement between methods doesn't show that they're right.", "quantities": [{"quantity": "Zn 2p3/2 binding energy from the Fermi level, in eV", "methods_and_checks": ["Plane-wave PAW DFT in VASP 6.6.1, as the difference of total energies with and without a core hole, corrected on a surface for the hole's periodic images. Each functional takes the same structure, which r²SCAN+rVV10 in our DFT code relaxed, mostly from a learned potential's proposal. Each element's binding energies are tied to one measured line, so the functionals' agreement on their size shows little, and it's their changes between members that test them. The runs have a frozen core, and on our test molecules r²SCAN's 2p shifts of Al, Si, P and S were on average 6 to 7% larger than all-electron PySCF's, by up to 0.6 eV, and some metals' were off by as large a share or more. A small shift whose initial- and final-state parts nearly cancel can be off by a larger one. A member with unlike atoms of an element gives the sort that its note names. Unless the quantity names an element, that atom can be of another element from one member to the next, as the one that binds comes first. Outside metals each face has its own zero, its vacuum level, so a change of binding energy between faces includes that of their potentials, and spectra wouldn't show it as it stands. Members can differ in their site and coverage, and their own records have the known errors."], "members": [{"member": "0", "note": "2p3/2 of Zn in C2H5Zn, bonded to C, and to 3 Pt of the surface; its own record has a doubt; its sort is unchecked against measurements", "r²SCAN": 1020.62, "RPBE": 1020.67, "PBEsol": 1020.64}, {"member": "1", "note": "2p3/2 of Zn, bonded to 3 Pt of the surface; its own record has a doubt; its sort is unchecked against measurements", "r²SCAN": 1020.86, "RPBE": 1020.92, "PBEsol": 1020.91}], "agreement": {"margin": 0.1, "all methods": {"on_each_member's_sign": {"agree": 2, "disagree": 0}, "on_each_pair's_order": {"agree": 1, "disagree": 0}}, "RPBE against r²SCAN": {"on_each_member's_sign": {"agree": 2, "disagree": 0}, "on_each_pair's_order": {"agree": 1, "disagree": 0}, "mean_difference": 0.055, "mean_absolute_difference_as_percent_of_the_mean_size": 0.0, "mean_absolute_difference_in_changes_between_members_as_percent_of_their_mean_size": 4.2}, "PBEsol against r²SCAN": {"on_each_member's_sign": {"agree": 2, "disagree": 0}, "on_each_pair's_order": {"agree": 1, "disagree": 0}, "mean_difference": 0.035, "mean_absolute_difference_as_percent_of_the_mean_size": 0.0, "mean_absolute_difference_in_changes_between_members_as_percent_of_their_mean_size": 12.5}}}, {"quantity": "C 1s binding energy from the Fermi level, in eV", "methods_and_checks": ["Plane-wave PAW DFT in VASP 6.6.1, as the difference of total energies with and without a core hole, corrected on a surface for the hole's periodic images. Each functional takes the same structure, which r²SCAN+rVV10 in our DFT code relaxed, mostly from a learned potential's proposal. Each element's binding energies are tied to one measured line, so the functionals' agreement on their size shows little, and it's their changes between members that test them. The runs have a frozen core, and on our test molecules r²SCAN's 2p shifts of Al, Si, P and S were on average 6 to 7% larger than all-electron PySCF's, by up to 0.6 eV, and some metals' were off by as large a share or more. A small shift whose initial- and final-state parts nearly cancel can be off by a larger one. A member with unlike atoms of an element gives the sort that its note names. Unless the quantity names an element, that atom can be of another element from one member to the next, as the one that binds comes first. Outside metals each face has its own zero, its vacuum level, so a change of binding energy between faces includes that of their potentials, and spectra wouldn't show it as it stands. Members can differ in their site and coverage, and their own records have the known errors."], "members": [{"member": "0", "note": "1s of C in C2H5, bonded to 2 H and C, and to Pt of the surface; its own record has a doubt; its sort is unchecked against measurements", "r²SCAN": 283.13, "RPBE": 283.2, "PBEsol": 283.23}, {"member": "1", "note": "1s of C in C2H5, bonded to 2 H and C, and to Pt of the surface; its own record has a doubt; its sort is unchecked against measurements", "r²SCAN": 283.23, "RPBE": 283.29, "PBEsol": 283.33}], "agreement": {"margin": 0.1, "all methods": {"on_each_member's_sign": {"agree": 2, "disagree": 0}, "on_each_pair's_order": {"agree": 0, "disagree": 0, "too_close_to_tell": 1}}, "RPBE against r²SCAN": {"on_each_member's_sign": {"agree": 2, "disagree": 0}, "on_each_pair's_order": {"agree": 0, "disagree": 0, "too_close_to_tell": 1}, "mean_difference": 0.065, "mean_absolute_difference_as_percent_of_the_mean_size": 0.0, "mean_absolute_difference_in_changes_between_members_as_percent_of_their_mean_size": 10.0}, "PBEsol against r²SCAN": {"on_each_member's_sign": {"agree": 2, "disagree": 0}, "on_each_pair's_order": {"agree": 0, "disagree": 0, "too_close_to_tell": 1}, "mean_difference": 0.1, "mean_absolute_difference_as_percent_of_the_mean_size": 0.0, "mean_absolute_difference_in_changes_between_members_as_percent_of_their_mean_size": 0.0}}}, {"quantity": "shift from the substrate's own line, of a surface atom that the species has changed, in eV", "methods_and_checks": ["Plane-wave PAW DFT in VASP 6.6.1, as the difference of total energies with and without a core hole, corrected on a surface for the hole's periodic images. Each functional takes the same structure, which r²SCAN+rVV10 in our DFT code relaxed, mostly from a learned potential's proposal. Each element's binding energies are tied to one measured line, so the functionals' agreement on their size shows little, and it's their changes between members that test them. The runs have a frozen core, and on our test molecules r²SCAN's 2p shifts of Al, Si, P and S were on average 6 to 7% larger than all-electron PySCF's, by up to 0.6 eV, and some metals' were off by as large a share or more. A small shift whose initial- and final-state parts nearly cancel can be off by a larger one. A member with unlike atoms of an element gives the sort that its note names. Unless the quantity names an element, that atom can be of another element from one member to the next, as the one that binds comes first. Outside metals each face has its own zero, its vacuum level, so a change of binding energy between faces includes that of their potentials, and spectra wouldn't show it as it stands. Members can differ in their site and coverage, and their own records have the known errors."], "members": [{"member": "0", "note": "4f7/2 of surface Pt bonded to 9 Pt, and to C of the species; its own record has a doubt; its sort is unchecked against measurements", "r²SCAN": 0.44, "RPBE": 0.36, "PBEsol": 0.33}, {"member": "1", "note": "4f7/2 of surface Pt bonded to 9 Pt, and to C of the species; its own record has a doubt; its sort is unchecked against measurements", "r²SCAN": 0.46, "RPBE": 0.38, "PBEsol": 0.34}], "agreement": {"margin": 0.1, "all methods": {"on_each_member's_sign": {"agree": 2, "disagree": 0}, "on_each_pair's_order": {"agree": 0, "disagree": 0, "too_close_to_tell": 1}}, "RPBE against r²SCAN": {"on_each_member's_sign": {"agree": 2, "disagree": 0}, "on_each_pair's_order": {"agree": 0, "disagree": 0, "too_close_to_tell": 1}, "mean_difference": -0.08, "mean_absolute_difference_as_percent_of_the_mean_size": 17.8, "mean_absolute_difference_in_changes_between_members_as_percent_of_their_mean_size": null}, "PBEsol against r²SCAN": {"on_each_member's_sign": {"agree": 2, "disagree": 0}, "on_each_pair's_order": {"agree": 0, "disagree": 0, "too_close_to_tell": 1}, "mean_difference": -0.115, "mean_absolute_difference_as_percent_of_the_mean_size": 25.6, "mean_absolute_difference_in_changes_between_members_as_percent_of_their_mean_size": null}}}]}